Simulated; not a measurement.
{"formula": "AgSnSeS", "space_group": "P4mm", "property": "electric field gradients and quadrupole couplings", "method": {"name": "r²SCAN+rVV10", "program": "dft", "known_error": "In our tests on 74 crystals, 83 quadrupole couplings of various elements lay typically 10% from the measured ones, and within 25% four times in five, though small ones can be far off."}, "notes": ["The gradients are for atoms at rest. Vzz is the tensor's principal value of largest size. A coupling is the size of eQVzz/h, for the isotope's tabulated quadrupole moment Q (Stone, IAEA, INDC(NDS)-0833, 2021).", "Spin–orbit coupling is left out, which can move the gradients at and beside Sn. In our tests it moved some heavy elements' by next to nothing, and Bi's in Bi₂Se₃ by over half."], "caution": "Some of these results are doubtful; see the notes after them.", "structure": {"cell": {"a": 3.848, "c": 6.179}, "sites": [["Ag", "1a", 0, 0, 0], ["Sn", "1b", 0.5, 0.5, 0.4431], ["Se", "1a", 0, 0, 0.5508], ["S", "1b", 0.5, 0.5, 0.0479]], "relaxed_in": "r²SCAN+rVV10", "starting_structure": "a calculated one from the Alexandria database"}, "values": {"sites": {"Ag": {"Vzz_1e21_V_per_m2": 4.37, "asymmetry": 0.0}, "Sn": {"Vzz_1e21_V_per_m2": -12.9, "asymmetry": 0.0}, "Se": {"Vzz_1e21_V_per_m2": -22.1, "asymmetry": 0.0}, "S": {"Vzz_1e21_V_per_m2": 6.73, "asymmetry": 0.0, "Vzz_axis": "along c (towards a neighbouring Sn)", "isotope": "33S", "quadrupole_coupling_size_MHz": 11.3, "highest_NQR_line_MHz": 5.64}}}, "ground_state": {"method": "r²SCAN+rVV10", "program": "dft", "energy_above_hull_meV_per_atom": 102, "magnetic_order": "none"}, "notes_on_the_results": {"notes": ["By Löwdin's projections, S's p orbital along the axis of Vzz holds 1.42 electrons, and the two across it 1.68 each on average. These counts move charge from anions to cations, so they compare only between sites with like neighbours, and to about 0.03 electron. In our tests such counts followed large changes of a gradient, but not always those of about 10%.", "At Ag, Sn and Se, a coarser mesh of k-points may change the gradient by up to a quarter, or by 0.04 × 10²¹ V/m² where it is small.", "The remaining notes are on the crystal's structure and ground state.", "The crystal's relaxation began in space group Cm with 4 atoms in the primitive cell, and ended within 0.03 Å of the higher symmetry of space group P4mm."]}, "run_times": {"this_property": ["r²SCAN+rVV10 single point with electric field gradients, 2 runs (4 atoms): 32 s (4,050 k-points) and 89 s (10,800 k-points) on 16 vCPUs (Intel Xeon).", "r²SCAN+rVV10 single point (4 atoms, 2,268 k-points): 14 s on 16 vCPUs (AMD EPYC).", "Together these used 36 vCPU-minutes."]}}